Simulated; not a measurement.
{"formula": "GdSbO2Br2", "space_group": "P4mm", "property": "refractive index and optical absorption", "method": {"name": "r²SCAN+rVV10 by independent particles, moved to HSE06's gap, without excitons, local fields, phonons or spin–orbit coupling", "program": "dft", "known_error": "We have no test on magnets, and in our tests on 54 other crystals with direct gaps over 1.2 eV, it missed the refractive index measured below the gap by 3% on average."}, "notes": ["Spin–orbit coupling, which is left out, narrows the band gap by an estimated 0.06 eV, and may move the onsets by as much.", "The onsets share the error of HSE06's gap. In our tests on 31 oxides and halides of Zn, Cd, Ga, In, Ge, Sn or Sb, HSE06's gap was nearly always narrower than the measured one, by 0.55 eV on average.", "The remaining notes are on the crystal's structure and ground state.", "The gap in r²SCAN+rVV10 is typically 20 to 30% too narrow, by our tests.", "r²SCAN+rVV10 can choose the wrong magnetic order, or give one to a crystal that really has none."], "caution": "Some of these results are doubtful; see the notes after them.", "values": {"refractive_index_at_long_wavelengths": 2.36, "electronic_permittivity": 5.58, "refractive_index_at_589_nm": 2.48, "refractive_index_at_589_nm_by_polarisation": {"across c": 2.53, "along c": 2.37}, "birefringence_at_long_wavelengths": 0.147, "birefringence_at_589_nm": 0.166, "abbe_number": null, "onset_of_direct_absorption_at_1_per_μm_eV": 3.29, "onset_above_band_gap_eV": 0.84, "onset_of_direct_absorption_at_10_per_μm_eV": 3.78, "direct_absorption_at_589_nm_per_μm": 0, "efficiency_of_an_ideal_solar_cell_0.5_μm_thick_by_direct_absorption_percent": 1.6}, "structure": {"cell": {"a": 3.846, "c": 7.946}, "sites": [["Gd", "1a", 0, 0, 0], ["Sb", "1b", 0.5, 0.5, 0.2985], ["O", "2c", 0.5, 0, 0.1556], ["Br", "1a", 0, 0, 0.5065], ["Br", "1b", 0.5, 0.5, 0.815]], "relaxed_in": "r²SCAN+rVV10", "starting_structure": "a calculated one, made by putting other elements into a structure from the Materials Project or the Crystallography Open Database and relaxing it with the learned potential PET-OMat"}, "ground_state": {"method": "r²SCAN+rVV10", "program": "dft", "energy_above_hull_meV_per_atom": 24, "magnetic_order": "antiferromagnetic"}, "notes_on_the_results": {"notes": ["Every transition is moved up by 0.57 eV, which makes the least direct gap 3.19 eV, as in HSE06. The band gap in HSE06 is 2.45 eV, and without phonons nothing is absorbed between the two.", "The transition across r²SCAN+rVV10's least direct gap is allowed: its Kane energy 2|p|²/m is 1.67 eV, as a mean over polarisations (0.00 across c and 5.0 along c).", "Some polarisation reaches 1 per μm at 3.20 eV, and at 3.56 eV all of them do, a spread of 0.35 eV. By axis, it is first reached at 3.56 eV across c and 3.20 eV along c.", "Up to 10 eV, the mean ε₂, smoothed by 0.1 eV, has peaks of 6.4 at 4.5 eV and 7.8 at 6.1 eV.", "The mean index rises by 0.0980 from 656 to 486 nm, for an Abbe number of 15.1, which doesn't count, since with phonons the crystal would absorb some of that light across its indirect gap.", "Sunlight (AM1.5G) offers 6.9 mA/cm² above the band gap of 2.45 eV, of which a film 500 nm thick on a mirror, with no reflection at its front, absorbs 0.8 by direct transitions. With only the radiative loss of a perfect absorber with that gap, a film's efficiency would be 1.6%. With so indirect a gap a real film also absorbs with a phonon's help, as silicon does, and could be far more efficient.", "In a magnet one shift for all transitions is crude, and those within an ion's own shell, which colour many such crystals, are missing. Local fields would lower the index and the absorption most for light polarised perpendicular to its layers. In our tests on four layered semiconductors, that index less the one within the layers was 0.2 to 0.6 too high, so a large birefringence may be half the real one, and a small one many times too small or of the wrong sign. If p, d or f levels of Sb form a band edge, spin–orbit coupling mixes them, which can shrink the spread between polarisations. r²SCAN+rVV10 misplaces the f levels of Gd, so the transitions from or to them are unreliable.", "The remaining notes are on the crystal's structure and ground state.", "The crystal's relaxation moved far from the starting structure."]}, "run_times": {"this_property": ["HSE06 single point (12 atoms, 32 k-points, spin-polarised): 18 s on 16 vCPUs (Intel Xeon).", "r²SCAN+rVV10 single point with independent-particle optics (12 atoms, 150 k-points, 75-point k-mesh for the optics, 129 bands, k·p interpolation between the k-points, spin-polarised): 2.9 min on 4 vCPUs (Intel Xeon).", "r²SCAN+rVV10 single point with independent-particle optics (12 atoms, 150 k-points, 1 k-point for the optics, 46 empty bands, spin-polarised): 3.3 min on 4 vCPUs (Intel Xeon).", "Together these used 29 vCPU-minutes."]}}